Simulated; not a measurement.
{"formula": "Au8Zn2Al3", "space_group": "Cmmm", "property": "relaxed structure and formation energy", "method": {"name": "r²SCAN", "program": "our DFT code", "known_error": "On alloys and other crystals with few anions or none in our tests, it missed measured formation enthalpies by 0.05 eV per atom and volumes by 1.5% on average. Its competing phases and elements may have used any of our builds. Put on one zero, their energies agreed within 0.13 meV per atom in nine of ten, but about one magnetic run in fifty ended in another state."}, "notes": ["A learned potential took the relaxation's first steps, and DFT finished it. No distortion of lower symmetry was looked for, except any that an order of spins or orbitals brings, so the crystal may be unstable against one.", "The values with spin–orbit coupling rest on a further run, with no atom moved. All the others leave it out. In our tests on six compounds, our DFT code and VASP differed by 0.01 eV per atom on average in the coupling's effect on the formation energy.", "The hull is built from a list of measured and predicted phases of these elements, in the same method. Most of those were relaxed by a learned potential and then loosely by DFT, which in a few left the potential's cell as it was.", "In our tests the cohesive energies of 22 transition metals missed by 0.4 eV per atom on average, and a compound carries its elements' errors in proportion.", "The states at the Fermi level are averaged over about 0.1 eV.", "A label such as Au1 counts that element's sites, in the structure's order.", "The formation energy is relative to fcc Au, hcp Zn and fcc Al.", "Our list of phases has no other structure of this formula, so none was compared."], "structure": {"cell": {"a": 7.872, "b": 13.048, "c": 4.442}, "sites": [["Au", "4i", 0, 0.1574, 0], ["Au", "4i", 0, 0.3837, 0], ["Au", "8q", 0.2216, 0.1133, 0.5], ["Zn", "4j", 0, 0.2686, 0.5], ["Al", "2c", 0.5, 0, 0.5], ["Al", "4g", 0.2084, 0, 0]], "relaxed_in": "r²SCAN", "before_relaxation": {"source": "a calculated one from the Alexandria database", "space_group": "Cmmm", "cell": {"a": 8.136, "b": 13.181, "c": 4.422}, "sites": [["Au", "4i", 0, 0.151, 0], ["Au", "4i", 0, 0.3825, 0], ["Au", "8q", 0.2301, 0.1155, 0.5], ["Zn", "4j", 0, 0.2636, 0.5], ["Al", "2c", 0.5, 0, 0.5], ["Al", "4g", 0.2106, 0, 0]]}}, "values": {"formation_energy_eV_per_atom": -0.244, "energy_above_hull_meV_per_atom": 52, "cohesive_energy_eV_per_atom": 3.41, "band_gap_eV": 0.0, "states_at_fermi_level_per_eV_per_atom": 0.28, "unenhanced_sommerfeld_coefficient_mJ_per_K2_per_mol_of_atoms": 0.67, "density_g_per_cm3": 13.01, "volume_Å3_per_atom": 17.55, "magnetic_order": "none", "formation_energy_with_spin_orbit_eV_per_atom": -0.256, "band_gap_with_spin_orbit_eV": 0.0, "states_at_fermi_level_with_spin_orbit_per_eV_per_atom": 0.29, "dimensions_of_bonding": 3, "is_polar": false, "nearest_neighbours_Å": {"Au–Al": 2.63, "Au–Zn": 2.65}, "neighbours": {"Au1": "2 Al at 2.63 Å, 2 Zn at 2.65 Å and 5 Au (4 at 2.88 and 1 at 2.95 Å)", "Au2": "2 Zn at 2.68 Å, 4 Al (2 at 2.69 and 2 at 2.75 Å) and 6 Au (1 at 2.95, 1 at 3.03 and 4 at 3.12 Å)", "Au3": "3 Al (1 at 2.64 and 2 at 2.67 Å), 2 Zn at 2.67 and 2.68 Å and 5 Au (2 at 2.88, 1 at 2.96 and 2 at 3.12 Å)", "Zn": "8 Au (2 at 2.65, 2 at 2.67 and 4 at 2.68 Å) and 1 Al at 3.02 Å", "Al1": "8 Au (4 at 2.64 and 4 at 2.69 Å) and 2 Zn at 3.02 Å", "Al2": "8 Au (2 at 2.63, 4 at 2.67 and 2 at 2.75 Å) and 3 Al (2 at 3.19 and 1 at 3.28 Å)"}, "shortest_distances_of_other_pairs_Å": {"Zn–Zn": 3.97}, "lowest_mixture_of_other_formulas": [{"formula": "Au7Al4", "space_group": "P2_1/m", "share_of_atoms": 0.635, "formation_energy_eV_per_atom": -0.349, "structure_is_from": "our own calculations"}, {"formula": "Au5Zn3", "space_group": "Ibam", "share_of_atoms": 0.231, "formation_energy_eV_per_atom": -0.192, "structure_is_from": "the Materials Project"}, {"formula": "AuZn", "space_group": "P2_13", "share_of_atoms": 0.135, "formation_energy_eV_per_atom": -0.232, "structure_is_by_analogy": true}], "energy_above_that_mixture_meV_per_atom": 52}, "notes_on_the_results": {"notes": ["The AuZn in the mixture lies 10 meV per atom below a measured form, which is in space group Pm-3m (COD 1510322).", "No lower state came from starting with parallel spins."]}, "run_times": {"relaxation_and_ground_state": ["The learned potential PET-MAD, first guess at the structure, which DFT may not use (13 atoms): 13 s on 4 vCPUs (AMD EPYC).", "Our DFT code, r²SCAN single point, 4 runs (13 atoms): from 15 s (144 k-points, light settings) to 26 s (144 k-points, spin-polarised, light settings) on 4 vCPUs (Intel Xeon), summing to 86 s.", "Our DFT code, r²SCAN single point (13 atoms, 384 k-points): 9 s on 16 vCPUs (AMD EPYC).", "Our DFT code, r²SCAN relaxation, 2 runs (13 atoms, 5 steps): 11 s (180 k-points) and 26 s (384 k-points) on 16 vCPUs.", "Our DFT code, r²SCAN single point with band energies (13 atoms, 180 k-points, bands at 168 k-points): 16 s on 16 vCPUs (Intel Xeon).", "Our DFT code, r²SCAN single point with density of states (13 atoms, 96 k-points, 768-point k-mesh for the density of states): 10 s on 16 vCPUs (Intel Xeon).", "Our DFT code, r²SCAN+SOC single point with density of states (13 atoms, 96 k-points, 768-point k-mesh for the density of states): 32 s on 16 vCPUs (AMD EPYC).", "Together these used 34 vCPU-minutes."]}}